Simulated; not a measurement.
{"formula": "ScZr3N", "space_group": "Pm-3m", "property": "orbital make-up of the electronic states", "method": {"name": "r²SCAN, with Löwdin's projections of the states", "program": "our DFT code", "known_error": "In our tests on 61 crystals, our DFT code and VASP agreed within 0.05 eV on a centre and 1 point on a share nine times in ten, but another choice of orbitals often changes a share by 10 to 60% of itself, and typically moves a centre by 0.1 eV, or by 0.3 for an early metal's d and 0.7 for a metal's p."}, "notes": ["Our DFT code projects the states on free atoms' orbitals, made orthogonal by Löwdin's method, and our own script averages over energy, so counts and shares are approximate.", "A shell's centre is the mean energy of the middle 80% of its filled states, over all its element's atoms, and its marks are the means around their 10% and 90% points. Its count includes its share of the bonds, so a formally empty shell has one too.", "What a shell has below the lowest energy that is counted, as in the 2s bands of N, O and F, is left out, so its count can be short.", "Energies are from the Fermi level, and states are counted down to −12 eV. A shell may have gaps between its marks, so its centre is a mean and needn't be a level. Weight in a distant band can pull a mark far out, and the centre too.", "Densities of states are of both spins, and are converged to about 5%, except beside narrow peaks and in dips. Those at the Fermi level are averaged over about 0.1 eV, so beside a steep edge they take in its tail.", "The rest of the states lies in shells that aren't named, such as most elements' outer s, or in no orbital, as between the atoms. Most metals' empty p shells aren't projected on, so their neighbours' counts and shares take in part of that weight.", "The d shell of Sc is wide enough to take in part of the neighbours' states, so its weight in the filled states and at the Fermi level can be too high."], "values": {"filled_shells": {"Sc 3d": {"electrons_per_atom": 1.7, "centre_eV": -0.99, "lower_mark_eV": -2.3, "upper_mark_eV": -0.1}, "Zr 4d": {"electrons_per_atom": 3.0, "centre_eV": -1.65, "lower_mark_eV": -4.6, "upper_mark_eV": -0.4}, "N 2p": {"electrons_per_atom": 4.1, "centre_eV": -4.54, "lower_mark_eV": -5.7, "upper_mark_eV": -3.0}}, "states_at_the_fermi_level_per_eV_per_atom": 0.89, "mean_states_per_eV_per_atom_in_ranges_from_the_fermi_level": {"−1.5 to 0 eV": 0.98, "−0.3 to 0 eV": 0.8, "0 to 0.3 eV": 1.0, "0 to 1.5 eV": 0.81}, "shares_at_the_fermi_level_percent": {"Zr 4d": 56, "Sc 3d": 30, "N 2p": 1, "the rest": 13}, "states_at_the_fermi_level_per_eV_per_atom_of_its_element": {"Sc 3d": 1.34, "Zr 4d": 0.82, "N 2p": 0.06}}, "structure": {"cell": {"a": 4.567}, "sites": [["Sc", "1a", 0, 0, 0], ["Zr", "3c", 0, 0.5, 0.5], ["N", "1b", 0.5, 0.5, 0.5]], "relaxed_in": "r²SCAN", "starting_structure": "a calculated one from the Alexandria database"}, "ground_state": {"method": "r²SCAN", "program": "our DFT code", "energy_above_hull_meV_per_atom": 105, "magnetic_order": "none"}, "notes_on_the_results": {"notes": ["Within 1.5 eV of the Fermi level the density of states, per eV and atom and averaged over about 0.1 eV, is highest (1.36) at −1.30 eV. It stays above half of that from −1.68 to +0.47 eV, which reaches beyond those 1.5 eV. Within 1.5 eV of the Fermi level it is lowest (0.58) at +0.55 eV."]}, "run_times": {"this_property": ["Our DFT code, r²SCAN single point with density of states (5 atoms, 8×8×8 k-mesh, 15×15×15 k-mesh for the density of states): 11 s on 4 vCPUs (AMD EPYC)."]}}